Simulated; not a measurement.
{"formula": "Pu2H2IBr3", "space_group": "P3m1", "property": "orbital make-up of the electronic states", "method": {"name": "r²SCAN+rVV10, with Löwdin's projections of the states", "program": "our DFT code", "known_error": "In our tests on 61 crystals, our DFT code and VASP agreed within 0.05 eV on a centre and 1 point on a share nine times in ten, but another choice of orbitals often changes a share by 10 to 60% of itself, and typically moves a centre by 0.1 eV, or by 0.3 for an early metal's d and 0.7 for a metal's p."}, "notes": ["Our DFT code projects the states on free atoms' orbitals, made orthogonal by Löwdin's method, and our own script averages over energy, so counts and shares are approximate.", "A shell's centre is the mean energy of the middle 80% of its filled states, over all its element's atoms, and its marks are the means around their 10% and 90% points. Its count includes its share of the bonds, so a formally empty shell has one too.", "Energies are from the valence-band top, and states are counted down to −12 eV, or −17 for Pu 6d, I 5p and Br 4p. A shell may have gaps between its marks, so its centre is a mean and needn't be a level. Weight in a distant band can pull a mark far out, and the centre too.", "In reality the 5f states of Pu are much changed by spin–orbit coupling and by correlation, which are left out, so their figures are only a rough guide.", "The shares of the highest filled and the lowest empty state are means over any states that are degenerate with them. Those within 0.3 eV can differ, since a flatter band nearby can outweigh that state.", "The rest of the states lies in shells that aren't named, such as most elements' outer s, or in no orbital, as between the atoms. Most metals' empty p shells aren't projected on, so their neighbours' counts and shares take in part of that weight.", "The d shell of Pu is wide enough to take in part of the neighbours' states, so its weight in the filled states can be too high.", "These states are calculated without spin–orbit coupling, which would split Br 4p and I 5p.", "The remaining notes are on the crystal's structure and ground state.", "A partly filled 5f shell has several states in r²SCAN, and a calculation can end in one that is up to 0.1 eV per atom above the lowest, with another gap and another ranking of the magnetic orders.", "r²SCAN puts the filled 5f levels of plutonium too high and the empty ones too low, so the real gap may be much wider than r²SCAN's, as it was by 1.5 to 2 eV in our tests of three dioxides. Spin–orbit coupling, which is left out, splits the 5f bands of plutonium, and may change the band gap markedly.", "r²SCAN+rVV10 can choose the wrong magnetic order, or give one to a crystal that really has none."], "caution": "The crystal's structure or ground state is in some doubt; see the notes after the results.", "structure": {"cell": {"a": 3.972, "c": 14.331}, "sites": [["Pu", "1a", 0, 0, 0], ["Pu", "1a", 0, 0, 0.4835], ["H", "1b", "1/3", "2/3", 0.485], ["H", "1c", "2/3", "1/3", 0.9971], ["I", "1b", "1/3", "2/3", 0.8472], ["Br", "1b", "1/3", "2/3", 0.1337], ["Br", "1c", "2/3", "1/3", 0.3493], ["Br", "1c", "2/3", "1/3", 0.618]], "relaxed_in": "r²SCAN+rVV10", "starting_structure": "a calculated one from the Open Quantum Materials Database"}, "values": {"filled_shells": {"Pu 6d": {"electrons_per_atom": 2.1, "centre_eV": null, "lower_mark_eV": null, "upper_mark_eV": -2.2}, "Pu 5f": {"electrons_per_atom": 5.3, "centre_eV": -0.92, "lower_mark_eV": -2.3, "upper_mark_eV": -0.2}, "H 1s": {"electrons_per_atom": 1.0, "centre_eV": -3.53, "lower_mark_eV": -5.4, "upper_mark_eV": -2.3}, "I 5p": {"electrons_per_atom": 5.1, "centre_eV": -2.67, "lower_mark_eV": -4.2, "upper_mark_eV": -1.6}, "Br 4p": {"electrons_per_atom": 5.2, "centre_eV": -3.62, "lower_mark_eV": -4.8, "upper_mark_eV": -2.7}}, "shares_within_0.3_eV_of_the_valence_band_top_percent": {"Pu 5f": 91, "Pu 6d": 3, "Br 4p": 3, "I 5p": 2, "H 1s": 1, "the rest": 1}, "shares_within_0.3_eV_of_the_conduction_band_bottom_percent": {"Pu 5f": 91, "Pu 6d": 4, "Br 4p": 3, "H 1s": 1, "I 5p": 1, "the rest": 1}, "shares_of_the_highest_filled_state_percent": {"Pu 5f": 84, "Pu 6d": 6, "I 5p": 5, "Br 4p": 3, "H 1s": 1, "the rest": 1}, "shares_of_the_lowest_empty_state_percent": {"Pu 5f": 91, "Pu 6d": 5, "Br 4p": 3, "the rest": 1}}, "ground_state": {"method": "r²SCAN+rVV10", "program": "our DFT code", "energy_above_hull_meV_per_atom": 3, "magnetic_order": "antiferromagnetic", "kind_of_order_is_decided_in_this_method": false}, "notes_on_the_results": {"notes": ["Part of Pu 6d lies far down, among the s bands, which pull its lower mark down to −13.5 eV, and can pull its centre too, which comes out at −4.55 eV, so neither is given as a value.", "The remaining notes are on the crystal's structure and ground state.", "The ground state's moments on plutonium are the spins alone, without the orbital moments that spin–orbit coupling brings. The real moments on plutonium, and their order, may be quite different, or they may vanish.", "The magnetic order is undecided, since the lowest states are too close to rank with confidence.", "The gap depends on the order: in r²SCAN+rVV10 and on the same k-points, another state, with a net moment of 5.0 μB per formula unit, has a gap that is 0.18 eV narrower.", "In its magnetic order, a distortion shifts atoms by up to 0.02 Å, which is averaged out in the structure that is given."]}, "run_times": {"this_property": ["Our DFT code, r²SCAN+rVV10 single point with density of states (16 atoms, 120 k-points, 448-point k-mesh for the density of states, spin-polarised): 9.9 min on 16 vCPUs (Intel Xeon)."]}}